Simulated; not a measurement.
{"formula": "Ba4CrTa3O12", "space_group": "Im-3m", "property": "Bader charges", "method": {"name": "r²SCAN+U (U = 1 eV on Cr), with Bader's analysis of the density", "program": "our DFT code", "known_error": "In our tests on over 100 crystals, our DFT code's and VASP's mean charges of an element differed by 0.01 e in the median, and by about 0.3 e at most, in perchlorates, where our DFT code's match a calculation with all the electrons."}, "notes": ["A Bader charge is not an oxidation state: in a salt it's usually smaller, and in an alloy it also counts how the atoms share the space.", "Our own script averages the atoms' charges, and gives any maximum of the density on a bond between two like atoms of a non-metal or metalloid to those atoms.", "Electrons between the atoms, as in an electride, count as an atom's unless the density has a maximum there.", "The values leave out spin–orbit coupling.", "The remaining notes are on the crystal's structure and ground state.", "r²SCAN+U can choose the wrong magnetic order, or give one to a crystal that really has none."], "caution": "The crystal's structure or ground state is in some doubt; see the notes after the results.", "structure": {"cell": {"a": 8.132}, "sites": [["Ba", "8c", 0.25, 0.25, 0.25], ["Cr", "2a", 0, 0, 0], ["Ta", "6b", 0, 0.5, 0.5], ["O", "12d", 0.25, 0, 0.5], ["O", "12e", 0.2524, 0, 0]], "relaxed_in": "r²SCAN+U (U = 1 eV on Cr)", "starting_structure": "a calculated one from the Alexandria database"}, "values": {"mean_charges_e": {"Ba": 1.57, "Cr": 1.84, "Ta": 2.72, "O": -1.36}, "mean_basin_volumes_Å3": {"Ba": 20.9, "Cr": 8.2, "Ta": 9.6, "O": 12.4}}, "ground_state": {"method": "r²SCAN+U", "program": "our DFT code", "energy_above_hull_meV_per_atom": 65, "magnetic_order": "ferromagnetic"}, "notes_on_the_results": {"notes": ["The remaining notes are on the crystal's structure and ground state.", "The lowest calculated mixture of competing phases rests on the fitted energy of Cr, with which that metal's compounds are usually off by 0.1 eV for each of its atoms, and seldom by over 0.3. Alloys and other metal-rich compounds of Cr are left out in r²SCAN+U, and one of them might lower the mixture.", "The ground state's Fermi level lies about 1.0 eV above a gap of about 2.1 eV, with 2 electrons between them for every 20 atoms.", "The crystal comes out as a metal with its U, which suits insulators: a U favours moments, and an order of charges or orbitals that would open a gap can be missed."]}, "run_times": {"this_property": ["Our DFT code, r²SCAN+U single point with Bader charges (20 atoms, 7×7×7 k-mesh, spin-polarised): 25 s on 16 vCPUs (Intel Xeon)."]}}